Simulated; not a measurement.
{"formula": "ZrPd3", "space_group": "P6_3/mmc", "property": "relaxed structure and ground state", "method": {"name": "PBE", "program": "dft", "in_general": "The crystal is relaxed with density functional theory in a plane-wave PAW code, using PBE, a GGA functional, with spin. DFT starts from a learned potential's guess (PET-MAD or PET-OMat) where that lies near the starting structure, and from the starting structure too where the guess goes far. A few collinear magnetic orders are tried wherever a moment survives, and the relaxation keeps the starting symmetry unless such an order lowers it. All this is at 0 K, for perfectly ordered crystals, without zero-point energy, spin–orbit coupling, a Hubbard U or long-range dispersion forces."}, "values": {"volume_Å3_per_atom": 16.34, "density_g_per_cm3": 10.43, "formation_energy_eV_per_atom": -0.83, "band_gap_eV": 0.0, "magnetic_order": "none"}, "structure": {"cell": {"a": 5.684, "c": 9.344}, "sites": [["Zr", "2a", 0, 0, 0], ["Zr", "2c", "1/3", "2/3", 0.25], ["Pd", "6g", 0.5, 0, 0], ["Pd", "6h", 0.8306, 0.6612, 0.25]], "relaxed_in": "PBE", "starting_structure": "a measured one from the Crystallography Open Database", "before_relaxation": {"space_group": "P6_3/mmc", "cell": {"a": 5.612, "c": 9.235}, "sites": [["Zr", "2a", 0, 0, 0], ["Zr", "2c", "1/3", "2/3", 0.25], ["Pd", "6g", 0.5, 0, 0], ["Pd", "6h", 0.833, 0.666, 0.25]]}}, "measured": ["Measured at an unlisted temperature: a = 5.612 Å and c = 9.235 Å (Transactions of the Metallurgical Society of AIME 215, 976, 1959; COD 1523504). The relaxed volume is 3.8% larger. In the measured cell, the relaxed fractional coordinates put every atom within 0.03 Å of its measured place."], "notes_on_the_results": {"notes": ["Relaxed ZrPd₃: space group P6_3/mmc, 16 atoms in the primitive cell, 16.34 Å³ per atom, 10.43 g/cm³", "Neighbours: Zr1 has 12 Pd (6 at 2.84 and 6 at 2.87 Å) [cuboctahedron]. Zr2 has 12 Pd (6 at 2.84 and 6 at 2.85 Å) [anticuboctahedron]. Pd1 has 8 Pd (4 at 2.84 and 4 at 2.85 Å) and 4 Zr (2 at 2.84 and 2 at 2.85 Å) [cuboctahedron]. Pd2 has 8 Pd (2 at 2.80, 4 at 2.85 and 2 at 2.89 Å) and 4 Zr (2 at 2.84 and 2 at 2.87 Å) [anticuboctahedron].", "Formation energy: −0.830 eV per atom, from hcp Zr (space group P6_3/mmc) and fcc Pd (space group Fm-3m).", "Magnetism: no moments. No lower state came from starting with parallel spins.", "Band gap (PBE): none, so it is a metal. Its electrons could fill whole bands, but these overlap the next by at least 1.07 eV. The density of states at the Fermi level, averaged over about 0.1 eV, is 0.21 per eV per atom."]}, "run_times": {"this_calculation": ["PBE single point, 5 runs (16 atoms): from 13 s (144 k-points, light settings) to 29 s (486 k-points) on 4 vCPUs (AMD EPYC), summing to 1.8 min.", "PBE relaxation (16 atoms, 196 k-points, 5 steps): 7 s on 16 vCPUs (AMD EPYC).", "PBE single point with band energies (16 atoms, 245 k-points, bands at 90 k-points): 14 s on 16 vCPUs (AMD EPYC).", "Together these used 13 vCPU-minutes."]}}